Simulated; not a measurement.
{"material": "amorphous SiO₂/largely crystalline HfO₂ with an oxide layer of 50% Sc and 50% Y", "family": "dipole layers between amorphous silica and largely crystalline hafnia", "design": {"dopant": "Y", "codopant": "Sc", "share": 50}, "added_cations_1e14_per_cm2": {"Sc": 3.63, "Y": 3.63}, "method": "Learned potentials made this structure. NEP89 quenched the two films, and PET-MAD relaxed them, and then, with every mass set to 25 u, melted the middle of the stack at 5000 K, held it at 3200 K for 4.5 ps, cooled it to 1400 K in 9 ps and then to 100 K, and relaxed it. r²SCAN at 500 eV (PAW, Γ point, dipole correction) then relaxed it for up to 12 steps, towards 0.12 eV/Å. Atoms tagged 0 stayed where the potentials put them, and those tagged 2 moved as one body. The undoped stacks' and crystalline oxides' values were calculated beforehand in the DFT code, with the same PAW files. A threshold shift is the vacuum step of a blank, which is the same stack with a layer of HfO₂, less this stack's.", "check_against_measurements": "This method missed its check: for six elements, differences between mean shifts were 0.32 V off, where 0.25 was allowed and predicting no change gives 0.44. That supports a large change's direction, and not its size. The other quantities are unchecked. Measured with Sc alone, in other stacks: −0.05 V for a whole film of its oxide, with fixed charge taken out (Adachi et al., ECS Transactions 11(4), 157, 2007). Measured with Y alone, in other stacks: −0.14 V for 0.1 nm of its oxide, and −0.22 V for 0.7 nm (Zheng et al., IEEE Transactions on Electron Devices, 2022).", "limits": "There is no silicon channel, gate metal or fixed charge, and the layer was put at the interface by hand. The potentials have no explicit long-range electrostatics. PET-MAD's energies favour large dipoles more than r²SCAN's do, so it probably exaggerates differences between layers. The slab's free faces can set its gap. The melt's height is fixed by an assumed volume for each oxide, which the added thickness mostly repeats.", "note": "This is one small glass. Its step scatters from glass to glass by 0.6 to 1.2 V, depending on the layer, so only the mean of many is a prediction. A state's shares are as the DFT code divides it among the atoms, and another division would give other shares.", "zero_of_the_shifts": "The blank only adds HfO₂ to HfO₂, which should shift nothing, yet its vacuum step lies 0.26 ± 0.05 V from that of the stack with no layer, for an unknown cause. So the zero of these shifts is unsure by about that much, and those from the blank were mostly more negative than the measured ones.", "threshold_shift_of_all_cells_V": {"mean": -0.287, "standard_error": 0.081, "cells": 128, "mean_from_the_stack_with_no_layer": -0.023}, "r2SCAN": {"vacuum_step_hafnia_less_silica_eV": -1.438, "slab_gap_eV": 3.591, "highest_filled_state_shares": {"Si": 0.02, "O": 0.95, "Hf": 0.0, "Sc": 0.0, "Y": 0.02}, "lowest_empty_state_shares": {"Si": 0.0, "O": 0.41, "Hf": 0.58, "Sc": 0.01, "Y": 0.01}, "threshold_shift_V": 0.02, "largest_force_left_eV_per_angstrom": 0.12, "dopants": {"Sc": {"effective_coordination_number": 5.02, "oxygen_bond_angstrom": 2.073, "share_of_its_oxygens_on_Si": 0.5, "share_of_its_oxygens_on_Hf": 0.38}, "Y": {"effective_coordination_number": 4.75, "oxygen_bond_angstrom": 2.224, "share_of_its_oxygens_on_Si": 0.6, "share_of_its_oxygens_on_Hf": 0.35}}, "Si_O_Si_bridges": 39, "oxygens_on_one_Si": 17, "O_O_bonds": 0}, "structure_from_the_learned_potentials": {"cell_angstrom": [10.5, 10.5, 29.0], "elements": "Si O O Si Si Si Si O O Si Si O Si O O O O O O Si O O Si O O O O Si O Si O Si O O O O O O Si O O O Si O Si O Si Si O Si O Si Si O O Si O O O O O O O Si O Si O O O O O O O O O Hf Hf Hf O O O Hf O Hf O Hf O Hf Hf Hf O O O Hf O O Hf Hf O O Hf Hf O O O Hf O O Hf O O Hf O O O O O Hf Hf O O Hf O O Hf O O Hf Hf O O O O O O O O O O O Hf O O O O O Sc Y Sc O Sc O Y Y O O O O O Y O O Sc O", "tags": "00011000001101010111011001100101111101110100111110001101111001001010101012121222221222212211211211212121112211121121212211221222211121121121112211111111111111111111", "positions_angstrom": [[0.76, 0.581, 5.968], [4.452, 4.374, 8.134], [8.65, 3.185, 6.857], [2.646, 3.877, 12.032], [9.232, 4.918, 10.55], [4.683, 7.5, 6.667], [5.706, 1.906, 6.06], [0.191, 9.733, 6.675], [2.17, 0.05, 5.316], [8.631, 1.666, 6.268], [6.607, 6.516, 10.571], [4.107, 8.242, 10.728], [9.533, 9.768, 7.817], [9.996, 7.09, 17.998], [4.379, 6.017, 6.055], [3.887, 4.186, 11.023], [1.183, 1.844, 6.893], [0.965, 1.133, 9.565], [9.358, 3.929, 11.826], [5.683, 0.443, 13.554], [5.341, 3.475, 5.796], [5.743, 10.466, 9.573], [6.701, 3.759, 15.344], [3.704, 10.429, 7.57], [3.813, 7.754, 8.023], [4.168, 7.706, 13.419], [10.254, 6.173, 10.64], [9.352, 4.511, 7.461], [2.787, 3.875, 6.157], [9.199, 4.052, 13.454], [4.206, 8.718, 5.677], [7.892, 9.802, 15.583], [10.012, 9.718, 9.376], [7.238, 4.859, 16.462], [6.65, 10.183, 14.592], [5.356, 9.83, 12.38], [7.197, 1.58, 5.518], [6.252, 7.34, 11.888], [4.847, 4.25, 9.704], [7.688, 5.391, 10.818], [8.646, 0.603, 7.51], [6.139, 3.413, 9.93], [1.56, 3.396, 7.105], [2.054, 3.38, 8.65], [3.767, 7.196, 9.561], [7.676, 3.918, 14.037], [1.262, 6.472, 11.117], [2.162, 2.148, 9.73], [2.354, 6.488, 9.862], [7.62, 7.162, 7.816], [9.89, 1.242, 5.275], [4.726, 0.668, 8.601], [4.955, 8.316, 12.137], [1.936, 2.664, 11.266], [8.622, 8.436, 7.813], [10.258, 0.446, 10.471], [7.14, 7.316, 9.331], [3.676, 1.578, 9.535], [5.127, 4.235, 15.128], [9.582, 4.357, 9.057], [0.354, 4.46, 6.826], [1.335, 7.794, 11.976], [4.675, 0.869, 5.341], [4.265, 4.461, 6.51], [0.244, 0.169, 11.989], [3.661, 10.243, 5.945], [5.085, 6.013, 9.899], [8.454, 5.859, 7.232], [1.698, 5.216, 12.108], [5.608, 1.663, 7.678], [6.274, 1.687, 12.778], [6.298, 7.531, 6.929], [4.975, 5.141, 20.059], [6.591, 1.575, 23.723], [10.341, 10.41, 18.115], [5.153, 1.574, 22.197], [6.065, 1.47, 17.697], [10.408, 5.069, 22.193], [6.265, 10.322, 21.91], [9.036, 5.068, 23.661], [3.739, 6.829, 21.718], [10.403, 1.573, 22.194], [10.342, 3.122, 18.106], [5.15, 8.575, 22.203], [3.737, 10.327, 21.715], [7.738, 10.322, 23.295], [8.997, 3.313, 21.71], [3.504, 6.788, 19.592], [7.741, 6.821, 23.295], [7.742, 3.318, 23.293], [2.383, 1.57, 19.462], [2.484, 5.008, 19.826], [3.78, 8.579, 23.675], [1.037, 5.016, 18.291], [7.352, 6.881, 18.015], [8.991, 6.823, 21.71], [3.562, 10.392, 19.618], [8.877, 10.466, 19.497], [1.339, 8.574, 23.722], [10.235, 5.097, 19.948], [2.488, 6.823, 23.3], [9.04, 3.245, 19.618], [6.274, 3.322, 21.902], [7.74, 1.696, 19.041], [4.736, 8.579, 16.317], [3.666, 3.289, 19.529], [1.024, 3.321, 21.902], [6.597, 5.07, 23.723], [1.259, 1.64, 17.738], [7.666, 8.81, 19.515], [2.351, 10.074, 17.776], [2.49, 3.321, 23.296], [2.056, 6.868, 18.085], [2.392, 8.627, 19.914], [1.017, 6.823, 21.909], [4.956, 8.321, 19.889], [1.015, 10.324, 21.909], [8.732, 6.985, 19.562], [2.486, 10.324, 23.299], [9.032, 8.573, 23.665], [2.373, 6.357, 14.904], [6.016, 8.507, 18.055], [3.781, 1.574, 23.671], [3.746, 3.32, 21.714], [6.213, 5.141, 18.383], [6.266, 6.824, 21.912], [1.344, 5.071, 23.722], [10.402, 8.574, 22.195], [5.157, 5.071, 22.198], [8.073, 8.187, 15.573], [0.364, 5.134, 16.382], [10.155, 8.59, 20.066], [8.988, 10.324, 21.708], [5.32, 3.36, 18.203], [4.83, 1.598, 20.102], [6.592, 8.572, 23.725], [6.77, 2.295, 16.001], [4.789, 6.528, 17.847], [1.339, 1.577, 23.724], [7.782, 4.92, 19.575], [0.98, 8.613, 18.484], [1.919, 9.581, 14.759], [3.785, 5.072, 23.667], [9.031, 1.568, 23.668], [2.399, 3.505, 17.808], [8.896, 1.296, 10.506], [1.076, 4.751, 14.611], [8.933, 6.344, 16.106], [3.727, 2.539, 15.19], [10.067, 1.548, 20.178], [3.459, 10.161, 15.996], [4.256, 0.802, 14.296], [0.385, 0.767, 14.058], [4.402, 6.557, 15.488], [9.229, 0.082, 15.177], [1.794, 1.68, 15.8], [9.738, 5.516, 14.012], [10.318, 3.039, 14.055], [5.131, 10.286, 18.398], [6.846, 1.5, 10.697], [7.286, 10.145, 17.131], [2.772, 3.563, 13.621], [2.145, 7.971, 13.712], [4.243, 1.44, 16.773]]}, "structure_after_r2SCAN": {"cell_angstrom": [10.5, 10.5, 29.0], "elements": "Si O O Si Si Si Si O O Si Si O Si O O O O O O Si O O Si O O O O Si O Si O Si O O O O O O Si O O O Si O Si O Si Si O Si O Si Si O O Si O O O O O O O Si O Si O O O O O O O O O Hf Hf Hf O O O Hf O Hf O Hf O Hf Hf Hf O O O Hf O O Hf Hf O O Hf Hf O O O Hf O O Hf O O Hf O O O O O Hf Hf O O Hf O O Hf O O Hf Hf O O O O O O O O O O O Hf O O O O O Sc Y Sc O Sc O Y Y O O O O O Y O O Sc O", "tags": "00011000001101010111011001100101111101110100111110001101111001001010101012121222221222212211211211212121112211121121212211221222211121121121112211111111111111111111", "positions_angstrom": [[0.76, 0.581, 5.968], [4.452, 4.374, 8.134], [8.65, 3.185, 6.857], [2.86, 3.858, 11.984], [9.318, 4.957, 10.526], [4.683, 7.5, 6.667], [5.706, 1.906, 6.06], [0.191, 9.733, 6.675], [2.17, 0.05, 5.316], [8.631, 1.666, 6.268], [6.712, 6.551, 10.611], [4.173, 8.287, 10.667], [9.533, 9.768, 7.817], [10.538, 7.293, 17.55], [4.379, 6.017, 6.055], [4.099, 4.121, 10.98], [1.183, 1.844, 6.893], [1.151, 1.049, 9.516], [9.573, 3.872, 11.67], [5.922, 0.659, 13.264], [5.341, 3.475, 5.796], [5.796, 10.447, 9.503], [6.984, 3.883, 15.082], [3.704, 10.429, 7.57], [3.813, 7.754, 8.023], [4.305, 7.793, 13.303], [10.371, 6.178, 10.564], [9.352, 4.511, 7.461], [2.787, 3.875, 6.157], [9.416, 4.065, 13.274], [4.206, 8.718, 5.677], [8.184, 9.908, 15.169], [10.091, 9.685, 9.334], [7.759, 4.876, 16.151], [7.022, 10.368, 14.144], [5.298, 9.984, 12.294], [7.197, 1.58, 5.518], [6.381, 7.508, 11.834], [5.01, 4.297, 9.645], [7.824, 5.48, 10.958], [8.646, 0.603, 7.51], [6.392, 3.593, 9.734], [1.56, 3.396, 7.105], [2.054, 3.38, 8.65], [3.847, 7.197, 9.549], [7.865, 3.957, 13.722], [1.381, 6.427, 11.037], [2.252, 2.155, 9.72], [2.477, 6.408, 9.809], [7.62, 7.162, 7.816], [9.89, 1.242, 5.275], [4.726, 0.668, 8.601], [5.06, 8.452, 12.037], [2.078, 2.643, 11.277], [8.622, 8.436, 7.813], [10.437, 0.386, 10.413], [7.216, 7.293, 9.336], [3.775, 1.634, 9.533], [5.451, 4.501, 14.982], [9.582, 4.357, 9.057], [0.354, 4.46, 6.826], [1.455, 7.778, 11.835], [4.675, 0.869, 5.341], [4.265, 4.461, 6.51], [0.493, 0.059, 11.884], [3.661, 10.243, 5.945], [5.179, 6.047, 9.916], [8.454, 5.859, 7.232], [1.856, 5.173, 12.02], [5.608, 1.663, 7.678], [6.489, 1.783, 12.316], [6.298, 7.531, 6.929], [5.552, 5.237, 19.656], [7.223, 1.682, 23.276], [10.853, 10.488, 17.666], [5.785, 1.681, 21.75], [6.535, 1.561, 17.463], [11.04, 5.176, 21.746], [6.897, 10.43, 21.463], [9.668, 5.175, 23.214], [4.371, 6.936, 21.27], [11.035, 1.68, 21.747], [10.966, 3.252, 17.737], [5.782, 8.682, 21.756], [4.369, 10.434, 21.268], [8.37, 10.429, 22.848], [9.629, 3.421, 21.262], [4.113, 6.911, 19.17], [8.373, 6.929, 22.848], [8.374, 3.426, 22.846], [2.943, 1.773, 19.11], [3.059, 5.113, 19.375], [4.412, 8.686, 23.228], [1.609, 5.126, 17.834], [7.925, 6.959, 17.664], [9.623, 6.931, 21.263], [4.104, 10.55, 19.181], [9.443, 10.574, 19.099], [1.971, 8.681, 23.275], [10.838, 5.239, 19.502], [3.12, 6.931, 22.852], [9.621, 3.368, 19.199], [6.906, 3.429, 21.455], [8.334, 1.814, 18.649], [5.096, 8.753, 16.034], [4.242, 3.439, 19.075], [1.657, 3.428, 21.455], [7.229, 5.177, 23.276], [1.702, 1.643, 17.493], [8.294, 8.929, 19.053], [2.849, 10.202, 17.472], [3.122, 3.428, 22.849], [2.661, 6.975, 17.588], [3.01, 8.711, 19.483], [1.649, 6.93, 21.462], [5.626, 8.294, 19.472], [1.647, 10.432, 21.462], [9.334, 7.106, 19.145], [3.118, 10.432, 22.852], [9.664, 8.681, 23.218], [2.515, 6.474, 14.663], [6.59, 8.606, 17.55], [4.413, 1.681, 23.224], [4.378, 3.427, 21.266], [6.791, 5.259, 18.014], [6.898, 6.932, 21.464], [1.976, 5.178, 23.275], [11.034, 8.681, 21.748], [5.789, 5.178, 21.751], [8.131, 8.278, 15.337], [0.646, 5.234, 16.085], [10.777, 8.702, 19.65], [9.62, 10.431, 21.261], [5.859, 3.517, 17.783], [5.455, 1.758, 19.622], [7.224, 8.68, 23.278], [6.954, 2.385, 15.648], [5.371, 6.628, 17.444], [1.971, 1.684, 23.276], [8.375, 5.008, 19.187], [1.559, 8.689, 18.062], [2.246, 9.711, 14.554], [4.417, 5.18, 23.22], [9.663, 1.676, 23.221], [3.056, 3.731, 17.202], [9.127, 1.299, 10.464], [1.333, 4.824, 14.318], [9.289, 6.497, 15.76], [4.041, 2.814, 15.352], [10.711, 1.648, 19.71], [3.855, 10.336, 15.624], [4.667, 1.148, 14.203], [0.748, 0.886, 13.831], [4.55, 6.69, 15.318], [9.614, 0.002, 14.803], [2.197, 1.719, 15.584], [9.948, 5.558, 13.75], [10.543, 3.094, 13.92], [5.787, 10.315, 18.207], [7.085, 1.58, 10.294], [7.678, 10.352, 16.705], [3.04, 3.646, 13.578], [2.299, 8.077, 13.524], [4.592, 1.475, 16.773]]}, "run_times": ["melt and quench of 2 cells with the learned potential PET-MAD, 64 runs (164 atoms): 2,066 to 5,312 s each on 4 vCPUs (AMD EPYC, Intel Xeon).", "r²SCAN relaxation, 128 runs (164 atoms): 88 to 698 s each on 16 vCPUs (AMD EPYC, Intel Xeon).", "HSE06 single point, 4 runs (164 atoms): 453 to 908 s each on 16 vCPUs (AMD EPYC, Intel Xeon)."]}